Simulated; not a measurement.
{"material": "amorphous Si₉₀Al₁₀ oxide", "nominal_atomic_percent": {"Al": 3.39, "O": 66.1, "Si": 30.51}, "how_its_cells_were_made": "The learned potential PET-MAD-S 1.6 cooled 6 melts of about 100 atoms (starting temperature 3900 to 4500 K) at 85 to 99 K/ps, with its pressure corrected to DFT's, to 45% of their starting temperature, and then to 300 K in a few ps. VASP, in r²SCAN+rVV10 without spin, then relaxed each glass's atoms and volume at 0 K. Springs kept the hot anions from pairing. So fast a quench leaves more disorder than a real glass has, and the composition may really crystallise or unmix.", "cell": "Number 3 of 6. One cell's values scatter about the glass's.", "atoms_in_the_cell": {"Al": 4, "O": 66, "Si": 30}, "structure": {"method": "A learned potential's quench, last relaxed in r²SCAN+rVV10 by our DFT code.", "cubic_cell_side_angstrom": 11.366, "positions_angstrom": {"Al": [[7.43, 6.0, 8.74], [5.79, 7.6, 7.19], [5.2, 2.07, 6.13], [4.62, 10.1, 6.56]], "O": [[0.22, 9.01, 8.1], [9.97, 7.61, 6.54], [0.23, 8.33, 1.66], [4.62, 9.81, 10.43], [8.77, 2.17, 7.87], [4.12, 6.52, 10.6], [10.37, 10.14, 5.97], [2.04, 6.78, 0.72], [8.71, 4.62, 0.24], [3.41, 9.73, 3.05], [10.99, 4.23, 3.82], [0.24, 7.62, 10.38], [8.98, 9.48, 8.01], [4.41, 7.8, 1.49], [10.88, 5.94, 0.87], [4.22, 1.56, 9.6], [4.98, 6.68, 6.05], [4.45, 4.84, 4.25], [11.34, 1.88, 8.26], [2.43, 1.81, 7.74], [3.02, 10.77, 8.62], [3.91, 5.16, 1.48], [1.06, 6.57, 8.02], [5.53, 2.47, 0.38], [5.68, 6.4, 8.64], [8.16, 2.06, 0.76], [8.65, 7.28, 1.0], [4.89, 4.11, 9.84], [1.17, 4.06, 7.25], [7.07, 10.37, 9.39], [6.18, 2.7, 7.36], [4.67, 0.49, 7.04], [9.58, 0.24, 9.45], [1.23, 8.72, 4.15], [0.76, 2.0, 3.11], [6.73, 8.77, 0.1], [10.28, 0.56, 4.22], [4.68, 8.92, 7.95], [0.62, 1.91, 5.75], [9.12, 9.35, 10.67], [3.64, 2.76, 5.61], [8.11, 7.08, 9.85], [3.28, 5.35, 8.28], [5.9, 8.92, 3.45], [3.66, 2.87, 2.78], [7.05, 1.94, 9.75], [10.48, 3.1, 1.44], [8.01, 10.38, 4.55], [1.55, 11.27, 4.3], [3.05, 3.07, 0.14], [7.53, 6.87, 7.14], [9.14, 5.53, 5.31], [6.45, 0.07, 0.26], [6.12, 9.24, 6.05], [1.5, 4.17, 1.94], [3.23, 9.78, 5.65], [10.86, 6.86, 3.79], [9.93, 2.7, 10.26], [7.91, 7.79, 4.78], [5.74, 2.37, 4.48], [7.7, 4.35, 8.77], [10.12, 9.38, 3.46], [3.72, 7.31, 3.91], [2.49, 8.38, 9.38], [8.97, 5.4, 2.7], [2.49, 5.88, 5.82]], "Si": [[9.32, 3.11, 0.33], [4.36, 3.22, 4.21], [6.98, 9.12, 4.63], [11.32, 8.32, 3.26], [8.64, 6.93, 5.93], [4.39, 8.44, 2.98], [6.19, 10.11, 10.75], [4.39, 2.8, 10.65], [8.16, 8.09, 11.08], [1.99, 5.45, 7.3], [9.28, 5.81, 1.17], [10.28, 9.07, 7.17], [4.45, 5.58, 9.34], [3.63, 6.58, 0.77], [7.37, 2.83, 8.41], [2.36, 9.88, 4.3], [0.23, 3.4, 2.56], [6.83, 1.62, 11.32], [9.91, 1.75, 8.95], [0.51, 7.18, 0.55], [0.46, 1.08, 4.39], [3.57, 0.88, 8.29], [1.0, 7.87, 8.97], [8.71, 10.26, 9.39], [10.01, 5.5, 3.93], [3.03, 3.8, 1.62], [1.05, 2.44, 7.2], [3.9, 6.14, 5.03], [3.69, 9.41, 9.19], [9.66, 10.48, 4.55]]}}, "density": {"method": "The volume that VASP's r²SCAN+rVV10 gave after the learned potential's quench.", "known_error": "It was 4% from the measured density (root mean square) in 45 oxide glasses and dense films.", "g_per_cm3": 2.27}, "thermal_conductivity": {"method": "Calculated by the harmonic theory of Allen and Feldman, in r²SCAN+rVV10 without spin, by our plane-wave PAW DFT code. That relaxed the cell's atoms again at its volume, to 0.003 eV/Å, and found its force constants by perturbation theory, at 500 eV and Γ. They were interpolated to 4×4×4 wavevectors, with the long-ranged forces of the Born charges. A mode's diffusivity sums its couplings to the others by the heat flux, and we gave that sum's delta function a Gaussian's standard deviation of 1.5 meV, which is four spacings of the lower half of the modes. The modes have Bose–Einstein statistics, and the structure is frozen at every temperature. Anharmonicity, the long free paths of sound waves, any electrons' heat and a film's interfaces are left out.", "known_error": "It usually reads low, and it failed its check on films. For about 55 bulk oxide glasses at room temperature, it gave a median 0.8 of the measured value, and 0.65 to 1.1 for eight in ten. About a quarter of those were measured as diffusivities, which we multiplied by our own heat capacities. For 19 oxide and nitride films the median was 0.8 too, but that range was 0.5 to 1.6, and it predicted the changes between one laboratory's films no better than assuming none. In–Zn and In–Ga–Zn oxides read 0.45 to 0.75, and no oxide of Hf or Zr could be checked. Other temperatures are nearly unchecked, and the cold values can be much lower still, as Si₃N₄'s was at 100 K.", "at_300_k_w_per_m_k": 0.975, "along_x_y_and_z_at_300_k_w_per_m_k": [0.92, 1.06, 0.939], "by_temperature_w_per_m_k": {"100 K": 0.472, "150 K": 0.668, "200 K": 0.804, "250 K": 0.901, "300 K": 0.975, "400 K": 1.07, "500 K": 1.14, "600 K": 1.18}}, "dielectric_response": {"method": "Perturbation theory in r²SCAN+rVV10 by our DFT code, on a shifted 2×2×2 mesh, with the ions' part from the harmonic modes at Γ. One soft mode can dominate that part in a cell.", "known_error": "These weren't themselves checked against measurements. In 356 oxide cells both constants were a median 2% above those of a method in VASP, whose static constant erred by about 25% against measured oxides. That one was 1.6 to 1.8 times too high for five of nine films with much La or Zr, and only 0.4 to 0.6 of the four highest measured constants, those of Nb₂O₅, SrTa₂O₆, LaLuO₃ and a bismuth borate.", "electronic_dielectric_constant": 2.17, "static_dielectric_constant": 3.98, "mean_born_charges_e": {"Al": 2.61, "O": -1.62, "Si": 3.21}}, "run_times": ["r²SCAN+rVV10 relaxation, perturbation theory with a field and Allen–Feldman sums in our DFT code (100 atoms): 499 s on 16 vCPUs (AMD EPYC)."]}